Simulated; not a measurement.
{"formula": "MnCu4Zn3", "space_group": "R-3m", "property": "Bader charges", "method": {"name": "r²SCAN, with Bader's analysis of the density", "program": "our DFT code", "known_error": "In our tests on over 100 crystals, our DFT code's and VASP's mean charges of an element differed by 0.01 e in the median, and by about 0.3 e at most, in perchlorates, where our DFT code's match a calculation with all the electrons."}, "notes": ["Sites are numbered by element in the order of the structure's list, and are given only where an element's atoms differ by 0.05 e or more.", "A Bader charge is not an oxidation state: in a salt it's usually smaller, and in an alloy it also counts how the atoms share the space.", "Our own script averages the atoms' charges, and gives any maximum of the density on a bond between two like atoms of a non-metal or metalloid to those atoms.", "Electrons between the atoms, as in an electride, count as an atom's unless the density has a maximum there.", "The remaining notes are on the crystal's structure and ground state.", "r²SCAN can give a metal moments that are too large, or that the real one lacks, and can choose the wrong order."], "values": {"mean_charges_e": {"Mn": 0.64, "Cu": -0.27, "Zn": 0.14}, "charges_of_unlike_sites_e": {"Cu1": -0.21, "Cu2": -0.32, "Zn1": 0.19, "Zn2": 0.12}, "mean_basin_volumes_Å3": {"Mn": 11.6, "Cu": 13.1, "Zn": 12.4}}, "structure": {"cell": {"a": 4.15, "c": 20.347}, "sites": [["Mn", "3a", 0, 0, 0], ["Cu", "6c", 0, 0, 0.1271], ["Cu", "6c", 0, 0, 0.3774], ["Zn", "3b", 0, 0, 0.5], ["Zn", "6c", 0, 0, 0.2523]], "relaxed_in": "r²SCAN", "starting_structure": "a calculated one from the Alexandria database"}, "ground_state": {"method": "r²SCAN", "program": "our DFT code", "energy_above_hull_meV_per_atom": 22, "magnetic_order": "antiferromagnetic"}, "run_times": {"this_property": ["Our DFT code, r²SCAN single point with Bader charges (16 atoms, 432 k-points, spin-polarised): 35 s on 16 vCPUs (Intel Xeon)."]}}